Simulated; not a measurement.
{"formula": "Gd(OH)3", "space_group": "P6_3/m", "property": "band gap", "method": {"name": "HSE06, without phonons or spin–orbit coupling", "program": "dft"}, "notes": ["Whether the gap is direct is judged in the zone of the magnetic cell, which is twice as large as the crystal's primitive cell and folds its bands.", "HSE06 with spin–orbit coupling isn't set up here for magnets.", "The remaining notes are on the crystal's structure and ground state.", "r²SCAN can choose the wrong magnetic order, or give one to a crystal that really has none."], "structure": {"cell": {"a": 6.339, "c": 3.609}, "sites": [["Gd", "2c", "1/3", "2/3", 0.25], ["O", "6h", 0.3943, 0.311, 0.25], ["H", "6h", 0.276, 0.1399, 0.25]], "relaxed_in": "r²SCAN", "starting_structure": "a measured one from the Crystallography Open Database"}, "values": {"band_gap_eV": 5.45, "gap_type": "direct", "least_direct_gap_eV": 5.45, "band_gap_with_spin_orbit_eV": null}, "ground_state": {"method": "r²SCAN", "program": "dft", "energy_above_hull_meV_per_atom": 0, "band_gap_eV": 4.31, "magnetic_order": "antiferromagnetic"}, "notes_on_the_results": {"on_the_method": {"known_error": "In our tests on crystals other than halides to which it gave 4 to 6 eV, HSE06 missed 14 measured band gaps by 0.4 eV on average, nearly always too narrow, and 28 edges of absorption by as much, either way."}}, "run_times": {"this_property": ["HSE06 single point with band energies (28 atoms, 3×3×3 k-mesh, bands at 2 k-points, spin-polarised): 23 s on 16 vCPUs (AMD EPYC)."]}}